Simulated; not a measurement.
{"formula": "Y2Ni15Ir2", "space_group": "R-3m", "property": "Bader charges", "method": {"name": "r²SCAN, with Bader's analysis of the density", "program": "our DFT code", "known_error": "In our tests on over 100 crystals, our DFT code's and VASP's mean charges of an element differed by 0.01 e in the median, and by about 0.3 e at most, in perchlorates, where our DFT code's match a calculation with all the electrons."}, "notes": ["Sites are numbered by element in the order of the structure's list, and are given only where an element's atoms differ by 0.05 e or more.", "A Bader charge is not an oxidation state: in a salt it's usually smaller, and in an alloy it also counts how the atoms share the space.", "Our own script averages the atoms' charges, and gives any maximum of the density on a bond between two like atoms of a non-metal or metalloid to those atoms.", "Electrons between the atoms, as in an electride, count as an atom's unless the density has a maximum there.", "The values leave out spin–orbit coupling.", "The remaining notes are on the crystal's structure and ground state.", "r²SCAN can give a metal moments that are too large, or that the real one lacks, and can choose the wrong order."], "structure": {"cell": {"a": 8.288, "c": 12.148}, "sites": [["Y", "6c", 0, 0, 0.344], ["Ni", "9d", 0.5, 0, 0.5], ["Ni", "18f", 0.295, 0, 0], ["Ni", "18h", 0.1657, 0.8343, 0.4894], ["Ir", "6c", 0, 0, 0.1029]], "relaxed_in": "r²SCAN", "starting_structure": "a calculated one from the Alexandria database"}, "values": {"mean_charges_e": {"Y": 1.77, "Ni": -0.16, "Ir": -0.59}, "charges_of_unlike_sites_e": {"Ni1": -0.07, "Ni2": -0.14, "Ni3": -0.22}, "mean_basin_volumes_Å3": {"Y": 13.9, "Ni": 12.0, "Ir": 16.9}}, "ground_state": {"method": "r²SCAN", "program": "our DFT code", "energy_above_hull_meV_per_atom": 43, "magnetic_order": "ferromagnetic"}, "run_times": {"this_property": ["Our DFT code, r²SCAN single point with Bader charges (19 atoms, 400 k-points, spin-polarised): 1.9 min on 16 vCPUs (Intel Xeon)."]}}